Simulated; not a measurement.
{"formula": "Na2Mg2SbP", "space_group": "P4mm", "property": "relaxed structure and formation energy", "method": {"name": "r²SCAN", "program": "dft", "known_error": "On compounds other than oxides and halides in our tests, it missed measured formation enthalpies by 0.06 eV per atom and volumes by 1.6% on average. Its competing phases and elements may have used any of our builds. Put on one zero, their energies agreed within 0.13 meV per atom in nine of ten, but about one magnetic run in fifty ended in another state."}, "notes": ["A learned potential took the relaxation's first steps, and DFT finished it. No distortion of lower symmetry was looked for, except any that an order of spins or orbitals brings, so the crystal may be unstable against one.", "The values with spin–orbit coupling rest on a further run, with no atom moved. All the others leave it out.", "The hull is built from a list of measured and predicted phases of these elements, in the same method. Most of those were relaxed by a learned potential and then loosely by DFT, which in a few left the potential's cell as it was.", "A label such as Na1 counts that element's sites, in the structure's order.", "Our list of phases has no other structure of this formula, so none was compared.", "The gap in r²SCAN is typically 20 to 30% too narrow, by our tests.", "With spin–orbit coupling a gap in r²SCAN is usually too narrow, so it needn't be nearer the real one than the gap without."], "structure": {"cell": {"a": 4.47, "c": 7.294}, "sites": [["Na", "1a", 0, 0, 0], ["Na", "1b", 0.5, 0.5, 0.2669], ["Mg", "2c", 0.5, 0, 0.6594], ["Sb", "1a", 0, 0, 0.4192], ["P", "1b", 0.5, 0.5, 0.8534]], "relaxed_in": "r²SCAN", "before_relaxation": {"source": "a calculated one from the Open Quantum Materials Database", "space_group": "P4mm", "cell": {"a": 4.455, "c": 7.307}, "sites": [["Na", "1a", 0, 0, 0], ["Na", "1b", 0.5, 0.5, 0.2703], ["Mg", "2c", 0.5, 0, 0.663], ["Sb", "1a", 0, 0, 0.4175], ["P", "1b", 0.5, 0.5, 0.8609]]}}, "values": {"formation_energy_eV_per_atom": -0.684, "energy_above_hull_meV_per_atom": 32, "cohesive_energy_eV_per_atom": 2.6, "band_gap_eV": 1.35, "gap_is_direct": false, "least_direct_gap_eV": 1.37, "density_g_per_cm3": 2.82, "volume_Å3_per_atom": 24.29, "magnetic_order": "none", "formation_energy_with_spin_orbit_eV_per_atom": -0.684, "band_gap_with_spin_orbit_eV": 1.22, "least_direct_gap_with_spin_orbit_eV": 1.22, "dimensions_of_bonding": 3, "is_polar": true, "nearest_neighbours_Å": {"Mg–P": 2.65, "Mg–Sb": 2.84, "Na–P": 3.02, "Na–Sb": 3.06}, "neighbours": {"Na1": "1 Sb at 3.06 Å, 4 P at 3.34 Å, 4 Mg at 3.34 Å and 4 Na at 3.71 Å", "Na2": "1 P at 3.02 Å, 4 Sb at 3.35 Å, 4 Mg at 3.63 Å and 4 Na at 3.71 Å", "Mg": "2 P at 2.65 Å, 2 Sb at 2.84 Å, 4 Mg at 3.16 Å and 2 Na at 3.34 Å", "Sb": "4 Mg at 2.84 Å and 5 Na (1 at 3.06 and 4 at 3.35 Å)", "P": "4 Mg at 2.65 Å and 5 Na (1 at 3.02 and 4 at 3.34 Å)"}, "lowest_mixture_of_other_formulas": [{"formula": "NaMgP", "space_group": "P4/nmm", "share_of_atoms": 0.5, "formation_energy_eV_per_atom": -0.772, "structure_is_from": "our own calculations"}, {"formula": "NaMgSb", "space_group": "P4/nmm", "share_of_atoms": 0.5, "formation_energy_eV_per_atom": -0.661, "structure_is_from": "the Materials Project"}], "energy_above_that_mixture_meV_per_atom": 32}, "notes_on_the_results": {"notes": ["Through its 4 P, Na1 shares edges with 4 Na, and corners with 8 Na (Na–P–Na 71 to 143°). Through its 1 P, Na2 shares corners with 4 Na (Na–P–Na 71°). That count leaves out Mg and Sb.", "The formation energy is relative to bcc Na, hcp Mg, rhombohedral Sb and black P (measured enthalpies usually start from red P or else from white P, which lies higher).", "No moments survive from a start with parallel spins.", "The band gap is indirect, from a point near k = (0.21, 0, 0) to Γ. At their nearest, the two edges' k-points lie 0.29 Å⁻¹ apart. The least direct gap lies at Γ. Here k is in the reciprocal axes of the conventional cell."]}, "run_times": {"relaxation_and_ground_state": ["The learned potential PET-MAD, first guess at the structure, which DFT may not use (6 atoms): 10 s on 4 vCPUs (AMD EPYC).", "r²SCAN single point, 3 runs (6 atoms): from 4 s (75 k-points) to 11 s (64 k-points, spin-polarised) on 4 vCPUs (Intel Xeon), summing to 24 s.", "r²SCAN relaxation (6 atoms, 64 k-points, 5 steps): 10 s on 4 vCPUs (Intel Xeon).", "r²SCAN single point with band energies, 2 runs (6 atoms, 64 k-points): 13 s (bands at 25 k-points) and 21 s (bands at 64 k-points) on 4 vCPUs (Intel Xeon).", "r²SCAN+SOC single point with band energies (6 atoms, 75 k-points, bands at 12 k-points): 9 s on 4 vCPUs (Intel Xeon).", "r²SCAN+SOC single point with band energies (6 atoms, 75 k-points, with a search for the band edges over many further k-points): 5 s on 16 vCPUs (Intel Xeon).", "Together these used 7.1 vCPU-minutes."]}}